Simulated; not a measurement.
{"formula": "TiBe12", "space_group": "I4/mmm", "property": "relaxed structure and formation energy", "method": {"name": "r²SCAN", "program": "dft", "known_error": "On alloys and other crystals with few anions or none in our tests, it missed measured formation enthalpies by 0.05 eV per atom and volumes by 1.5% on average. Its competing phases and elements may have used one too. Put on one zero, their energies agreed within 0.13 meV per atom in nine of ten, but about one magnetic run in fifty ended in another state."}, "notes": ["A learned potential took the relaxation's first steps, and DFT finished it. No distortion of lower symmetry was looked for, except any that an order of spins or orbitals brings, so the crystal may be unstable against one.", "The hull is built from a list of measured and predicted phases of these elements, in the same method. Most of those were relaxed by a learned potential and then loosely by DFT, which in a few left the potential's cell as it was.", "In our tests the cohesive energies of 22 transition metals missed by 0.4 eV per atom on average, and a compound carries its elements' errors in proportion.", "The states at the Fermi level are averaged over about 0.1 eV.", "A label such as Be1 counts that element's sites, in the structure's order.", "The formation energy is relative to ω-Ti (lower in r²SCAN than its usual form) and hcp Be."], "values": {"formation_energy_eV_per_atom": -0.156, "energy_above_hull_meV_per_atom": 0, "cohesive_energy_eV_per_atom": 4.02, "band_gap_eV": 0.0, "states_at_fermi_level_per_eV_per_atom": 0.22, "unenhanced_sommerfeld_coefficient_mJ_per_K2_per_mol_of_atoms": 0.51, "density_g_per_cm3": 2.33, "volume_Å3_per_atom": 8.56, "magnetic_order": "none", "dimensions_of_bonding": 3, "is_polar": false, "nearest_neighbours_Å": {"Be–Be": 2.08, "Ti–Be": 2.57}, "neighbours": {"Ti": "20 Be (4 at 2.57, 8 at 2.61 and 8 at 2.79 Å)", "Be1": "10 Be (2 at 2.08, 4 at 2.12 and 4 at 2.23 Å) and 2 Ti at 2.79 Å [icosahedron]", "Be2": "13 Be at 2.18 to 2.59 Å and 1 Ti at 2.57 Å", "Be3": "10 Be at 2.12 to 2.34 Å and 2 Ti at 2.61 Å [distorted icosahedron]"}, "lowest_mixture_of_other_formulas": [{"formula": "Ti2Be17", "space_group": "R-3m", "share_of_atoms": 0.731, "formation_energy_eV_per_atom": -0.211, "structure_is_from": "the Materials Project"}, {"formula": "Be", "share_of_atoms": 0.269}], "energy_above_that_mixture_meV_per_atom": -2}, "measured": ["The measured isotropic Young's modulus is 294.9 GPa, by nanoindentation, on a polycrystal (Gaisin et al., Nuclear Materials and Energy, 2022).", "The measured hardness is 10.1 GPa, a Vickers hardness, under 1.96 N, the highest measured, by indentation, on a hot-pressed polycrystal (Gaisin et al., 2020).", "Measured: density 2.28 g/cm³ (ceramic).", "Measured: density 2.26 g/cm³ (X-ray density).", "Measured: density 2.288 g/cm³ (X-ray density)."], "structure": {"cell": {"a": 7.321, "c": 4.151}, "sites": [["Ti", "2a", 0, 0, 0], ["Be", "8f", 0.25, 0.25, 0.25], ["Be", "8i", 0.3512, 0, 0], ["Be", "8j", 0.2829, 0.5, 0]], "relaxed_in": "r²SCAN", "before_relaxation": {"source": "a calculated one from the Materials Project", "space_group": "I4/mmm", "cell": {"a": 7.325, "c": 4.164}, "sites": [["Ti", "2a", 0, 0, 0], ["Be", "8f", 0.25, 0.25, 0.25], ["Be", "8i", 0.3508, 0, 0], ["Be", "8j", 0.2829, 0.5, 0]]}}, "notes_on_the_results": {"notes": ["Learned potentials relaxed some other structures of this formula and put them higher, and DFT didn't calculate them. The nearest is in space group P6/mmm, and is estimated to lie about 85 meV per atom higher.", "The relaxed crystal is itself among the listed phases, one from the Materials Project, and the Materials Project or the COD lists a sample in its space group.", "No lower state came from starting with parallel or opposed spins."]}, "run_times": {"relaxation_and_ground_state": ["r²SCAN single point, 6 runs (13 atoms): from 6 s (320 k-points, light settings) to 12 s (320 k-points, spin-polarised, light settings) on 4 vCPUs (AMD EPYC), summing to 56 s.", "r²SCAN single point, 3 runs (26 atoms, spin-polarised, light settings): from 5 s (160 k-points) to 10 s (180 k-points) on 16 vCPUs (AMD EPYC), summing to 22 s.", "r²SCAN relaxation, 2 runs (13 atoms, 6 steps): 6 s (360 k-points) and 8 s (768 k-points) on 16 vCPUs (AMD EPYC).", "r²SCAN single point with band energies (13 atoms, 384 k-points, bands at 195 k-points): 10 s on 16 vCPUs (AMD EPYC).", "Together these used 16 vCPU-minutes."]}}